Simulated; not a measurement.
{"step": "SiH3N(CH3)2* → SiH2N(CH3)2* + H*", "covered_by": "Cl*, 12 in the cell, or 8.9 a nm²", "face": "Mo₃Si(110)", "about": "Part of a network of reactions for the thermal atomic layer deposition of Mo3Si on itself. The slab was cut from the crystal at rev-vdW-DF2's lattice (a = 4.891 Å), and is 6.7 Å thick, with its lowest 44% of atoms held and Si outermost. In rev-vdW-DF2 it had the lowest surface energy of 15 endings of 5 low-index faces that aren't polar, each in its smallest cell, at chemical potentials midway between those of the film's equilibria with its two neighbouring solids. In rev-vdW-DF2's tests of this slab with Cl, CO and an adatom, a finer k-mesh than the energies' moved an energy of adsorption by up to 0.008 eV (0.5%), a wider cell (where the site was the same) by 0.005 eV (0.3%), and more held layers by 0.05 eV (3.1%), where the percentages are of those energies' mean size.", "method": "Plane-wave PAW DFT in our DFT code. rev-vdW-DF2 made the structures and vibrations, from starts that learned potentials proposed, and r²SCAN+rVV10, optB88-vdW and RPBE are single points on those structures. optB88-vdW is close kin to rev-vdW-DF2, so their agreement shows little. RPBE has no dispersion, so it binds large fragments too weakly, to the slab and to each other. A star marks what is adsorbed. Energies are electronic, with no zero-point energy unless they say so. PET-MAD ran with D3 dispersion. The slab is Mo48Si24, with its lowest 32 atoms held, in a cell of 1.35 nm² by 25 Å, with a dipole correction. Its k-mesh is 2×2 shifted for structures and 3×3 shifted for energies, which are extrapolated from a Gaussian smearing of 0.2 eV. Each energy had a search for lower electronic states. rev-vdW-DF2's also tested for a magnet, and the other methods have spin only where it found one. In a bond or a structure the slab's atoms are marked (s) and the layer's (l), and z is from the slab's highest atom under the layer alone. Atoms count as bonded within 1.22 times the sum of their covalent radii plus 0.1 Å, and hollows of different stacking aren't told apart. Wavenumbers are with the slab held still, so by the reduced mass the stretch of a bond to one of its atoms is too low, by up to about half where that atom is much the lighter. The layer is held still too, so the stretch of a heavy atom's bond to one of its light atoms can be several times too low. The layer's copies are spectators, and whatever the equation names is added to them. Every structure has that same count, which stay whole on the slab but are arranged anew, and its energy is taken against the layer alone, as its own search arranged it, which needn't be the lowest way. What is added can squeeze the spectators into the rest of a small cell, which can cost more than on a wide face at this coverage. Only a metal atom that is added, bare or in a complex, may bond to spectators, and not if one of its ligands is their like. Any other bond to one counts as another species, and so as another step. Whether such a layer would form, or last at a process's temperature, isn't tested here. Each reactant and product is at its lowest found, in a cell of its own with the whole layer. But SiH3N(CH3)2* was sought by landing the free molecule, so a lower form may lie behind a barrier. A path may pass through such a form, and the values still count from the given one.", "the_layer_alone_in_rev-vdW-DF2": {"copies_by_their_bonds": {"Cl to 1 Mo": 4, "Cl to 1 Si": 4, "Cl to 1 Mo and 1 Si": 4}}, "search": "The learned potential PET-MAD began 18 scans and 40 guesses with the bonds half made, tried tops in 80 further arrangements of the spectators, and refined the lowest. DFT tried 2 of its lowest paths, and a lower one may exist. Moves between sites, of the spectators too, are taken to be faster than the step.", "known_errors": ["Against 15 barriers of small molecules on Ru, Rh, Ir and NiAl, derived from measurements (three are those of functionals that match molecular beams, one of them RPBE), the mean absolute error was 0.41 eV (46% of the mean size) in rev-vdW-DF2, 0.50 (55%) in r²SCAN+rVV10, 0.35 (39%) in optB88-vdW and 0.16 (18%) in RPBE. On average rev-vdW-DF2 put the 7 from the gas 0.56 eV (77%) too low, the 5 splittings on the surface 0.29 eV (31%) too low and the 3 recombinations 0.28 eV (22%) too high. In rev-vdW-DF2, 29 differences between them of over 0.2 eV (0.87 on average) were 58% off, and 86% had the right sign. So rev-vdW-DF2 missed our pass mark (0.2 eV and 25%, with differences under 50% off and 85% right in sign). RPBE met it. Trends between faces are barely tested. No measured case had a halogen, a precursor or a large ligand, or was on Mo or a silicide.", "That check is of clean faces. Among spectators only two values were checked, water's binding among O on Ru and CO's barrier to burning among O on Rh (with 0.44 of a layer, against the measured 0.5), and the mean absolute error was 0.18 eV (20% of the mean size) in rev-vdW-DF2, 0.33 (37%) in r²SCAN+rVV10, 0.18 (21%) in optB88-vdW and 0.27 (30%) in RPBE. These are too few for a pass.", "A lower arrangement may exist. A fragment that is no step's reactant has seldom had such a start.", "Of 161 random states and tops on covered faces, a search twice as long from another seed found one lower by over 0.1 eV for 29 (18%), by 1.12 eV at most, and only a higher one for 25. It found one for 1 of the 2 that had none.", "In 14 random cases with no spin in the narrower cells, VASP's r²SCAN+rVV10 gave the saddles' heights over their two ends within 0.008 eV of this program's on average (1.0% of their mean size), and 0.04 eV at worst."], "outcome": "The top is a saddle that was converged on DFT's forces, with a negative curvature along its mode. DFT relaxations from its two sides gave the structures before and after it. Those could stop at 0.05 eV/Å, so either may be a shelf and no true minimum.", "top_above_the_reactants_eV": {"covered": {"rev-vdW-DF2": 1.61, "r²SCAN+rVV10": 1.69, "optB88-vdW": 1.84, "RPBE": 2.87, "range": "1.26 eV, 63% of their mean size (0.23 eV without RPBE)"}, "clean": {"rev-vdW-DF2": 0.13, "r²SCAN+rVV10": 0.16, "optB88-vdW": 0.13, "RPBE": 0.13}}, "top_above_the_free_molecule_eV": {"covered": {"rev-vdW-DF2": 1.18, "r²SCAN+rVV10": 1.17, "optB88-vdW": 1.3, "RPBE": 2.98, "range": "1.81 eV, 109% of their mean size (0.13 eV without RPBE)", "signs": "agree"}, "clean": {"rev-vdW-DF2": -2.13, "r²SCAN+rVV10": -2.3, "optB88-vdW": -1.96, "RPBE": -0.97}}, "rise_of_the_top_from_the_clean_face_eV": {"rev-vdW-DF2": 3.31, "r²SCAN+rVV10": 3.47, "optB88-vdW": 3.27, "RPBE": 3.95, "range": "0.68 eV, 19% of their mean size (0.20 eV without RPBE)", "signs": "agree"}, "rates": {"about": "By transition-state theory, at kT/h over the highest in free energy of the top and the two sides, with no tunnelling, diffusion or count of equivalent paths. Where two fragments meet, a constant is per site, and is to be multiplied by both coverages. The adsorbate's atoms vibrate harmonically on a rigid slab, with imaginary modes and those under 50 cm⁻¹ raised to that, which understates the entropy of what is loosely bound. They leave out the layer's own vibrations and the entropy of its arrangements. The products apart have no energy here, so no rise to them is counted.", "°C": [200, 300, 400], "forward": {"rev-vdW-DF2_zero_point_change_to_the_top_eV": -0.04, "rev-vdW-DF2_prefactor_over_the_top_at_300_°C_per_s": "1.1e+11", "log10_rate_constant_per_s": {"rev-vdW-DF2": [-5.7, -2.8, -0.8], "r²SCAN+rVV10": [-6.5, -3.4, -1.3], "optB88-vdW": [-8.2, -4.8, -2.5], "RPBE": [-19.1, -13.8, -10.1], "range": [13.4, 11.0, 9.3], "range_without_RPBE": [2.5, 2.0, 1.7]}}, "from_the_gas": {"about": "Of an ideal gas that is trapped at every collision, and then either leaves or takes this step, on 15 sites a nm². It assumes a free way to where the path begins, which may be a ready hole in the layer, so the real chance may be orders of magnitude lower.", "collisions_per_site_and_s_at_10_Pa": [9300.0, 8500.0, 7800.0], "log10_chance_per_collision_if_the_way_in_is_free": {"rev-vdW-DF2": [-17.9, -15.6, -13.9], "r²SCAN+rVV10": [-17.8, -15.5, -13.8], "optB88-vdW": [-19.2, -16.7, -14.9], "RPBE": [-37.1, -31.4, -27.4], "range": [19.3, 15.9, 13.6], "range_without_RPBE": [1.4, 1.2, 1.1]}}}, "in_rev-vdW-DF2": {"apart": {"SiH3N(CH3)2*": "it lies clear of the slab", "H*": "H to 2 Mo"}, "along_the_path": {"before": {"eV_against_the_top_on_the_structures_mesh": -0.9, "parting_Si10–H13_Å": 1.65, "bonded": "H to 1 Mo"}, "top": {"eV_against_the_top_on_the_structures_mesh": 0.0, "parting_Si10–H13_Å": 2.44, "bonded": "Si to 1 Mo; H to 1 Mo and 1 Si"}, "after": {"eV_against_the_top_on_the_structures_mesh": -0.22, "parting_Si10–H13_Å": 3.09, "bonded": "Si to 1 Mo; H to 3 Mo"}}, "at_the_top": {"bonds_to_the_slab_Å": {"Si10–Mo(s)": [2.73], "H13–Mo(s)": [1.78], "H13–Si(s)": [1.79]}, "own_bonds_Å": {"C1–N5": 1.45, "N5–C6": 1.45, "N5–Si10": 1.75, "Si10–H11": 1.49, "Si10–H12": 1.49}, "bader_charge_e": -0.23, "bader_charges_e": {"C1": 0.35, "N5": -1.38, "C6": 0.35, "Si10": 2.03}, "work_function_eV": {"the_layer_alone": 5.84, "with_it": 5.21}, "wavenumbers_cm-1": "516i 76 87 106 126 148 158 215 236 291 313 389 474 620 781 797 800 892 976 1044 1070 1102 1175 1244 1388 1404 1414 1428 1432 1455 1581 2132 2152 2859 2876 2917 2946 2996 3039", "to_the_nearest_spectators_Å": ["H2–Cl(l) 3.05", "H12–Cl(l) 3.16", "H4–Cl(l) 3.20"], "structure_Å": "C1 0.00 0.00 3.06; H2 0.83 0.67 3.33; H3 -0.83 0.18 3.77; H4 -0.35 0.29 2.06; N5 0.44 -1.38 3.08; C6 1.22 -1.70 4.26; H7 1.47 -2.77 4.29; H8 2.16 -1.12 4.29; H9 0.65 -1.46 5.18; Si10 -0.38 -2.59 2.12; H11 -1.80 -2.40 2.54; H12 0.13 -3.87 2.68; H13 1.10 -1.91 0.30; Mo(s) -0.24 -2.65 -0.60; Si(s) 2.25 -3.24 -0.02; Cl(l) 3.32 0.33 1.61; Cl(l) 2.26 -5.77 1.32; Cl(l) -2.45 2.71 2.03"}}, "notes": ["SiH3N(CH3)2* is bound differently on the clean face (N to 1 Si; Si to 2 Mo and 2 Si; H to 1 Mo (×2)), so the two faces' values are of unlike states.", "Where a top lies below the reactants or the products, the barrier is only the rise to the higher of those.", "In RPBE the reactant lies above the free molecule at this structure, so barriers and rates from that state mean little there."], "run_times": ["a search for a fragment's layers with the learned potential PET-MAD (92 atoms): 3,029 s on 16 vCPUs (AMD EPYC).", "anneals by molecular dynamics, and relaxations with a learned potential, and not DFT (84 atoms): 100 s on one shared H100.", "relaxations with a learned potential, and not DFT (84 atoms): 2 s on one shared H100.", "rev-vdW-DF2 relaxation of a slab in our DFT code, 5 runs (84 atoms): 75 to 163 s each on 16 vCPUs (AMD EPYC).", "rev-vdW-DF2 single point on a slab in our DFT code, with a search for lower electronic states, 4 runs (84 to 97 atoms): 36 to 359 s each on 16 vCPUs (AMD EPYC).", "a search for a fragment's poses with the learned potential PET-MAD (85 atoms): 787 s on 16 vCPUs (AMD EPYC).", "a search for a step's saddles with the learned potential PET-MAD, 2 runs (85 to 97 atoms): 1,006 to 1,709 s each on 16 vCPUs (AMD EPYC).", "a search for a fragment's poses among spectators with the learned potential PET-MAD (97 atoms): 910 s on 16 vCPUs (AMD EPYC).", "rev-vdW-DF2 search for a saddle and its ends in our DFT code, with the learned potential PET-MAD choosing the steps (97 atoms): 1,397 s on 16 vCPUs (Intel Xeon).", "r²SCAN+rVV10 single point on a slab in our DFT code, with a search for lower electronic states, 2 runs (84 to 97 atoms): 141 to 217 s each on 16 vCPUs (AMD EPYC).", "optB88-vdW single point on a slab in our DFT code, with a search for lower electronic states, 2 runs (84 to 97 atoms): 96 to 116 s each on 16 vCPUs (Intel Xeon).", "RPBE single point on a slab in our DFT code, with a search for lower electronic states, 2 runs (84 to 97 atoms): 47 to 91 s each on 16 vCPUs (AMD EPYC).", "rev-vdW-DF2 force constants of an adsorbate by finite differences in our DFT code, 3 runs (97 atoms): 368 to 844 s each on 16 vCPUs (AMD EPYC)."]}